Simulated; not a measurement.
{"formula": "Sc4In3Sn", "space_group": "Pmma", "property": "plasma frequency and Fermi velocity", "method": {"name": "r²SCAN", "program": "The DFT code and BoltzTraP2 26.3.1", "known_error": "In our tests on 28 metals, its plasma frequencies missed the measured ones by 13% in the median and were mostly too high, most of all in the magnets Fe and FeSn, at 1.7 and 2.6 times the measured."}, "notes": ["BoltzTraP2 interpolated the bands from 1820 irreducible k-points. The sums over the Fermi surface are at 300 K, without spin–orbit coupling. The plasma frequency is Drude's, unscreened. All electrons are taken to have one mean free path λ, which isn't calculated. Correlations that make electrons heavier are left out.", "These are the figures of the magnetic order that is given, and can change much with that order.", "The remaining notes are on the crystal's structure and ground state.", "r²SCAN can give a metal moments that are too large, or that the real one lacks, and can choose the wrong order."], "caution": "The crystal's structure or ground state is in some doubt; see the notes after the results.", "structure": {"cell": {"a": 10.299, "b": 6.459, "c": 5.378}, "sites": [["Sc", "4g", 0, 0.2502, 0], ["Sc", "4k", 0.25, 0.2505, 0.3507], ["In", "2c", 0, 0, 0.5], ["In", "2e", 0.25, 0, 0.8543], ["In", "2f", 0.25, 0.5, 0.8604], ["Sn", "2d", 0, 0.5, 0.5]], "relaxed_in": "r²SCAN", "starting_structure": "a calculated one from the Alexandria database"}, "values": {"plasma_frequency_eV": 3.05, "rms_fermi_velocity_1e5_m_per_s": 3.52, "resistivity_times_mean_free_path_1e-16_ohm_m2": 21.4, "lowest_plasma_frequency_eV": 2.62, "highest_plasma_frequency_eV": 3.43, "resistivity_times_mean_free_path_along_best_axis_1e-16_ohm_m2": 18.9, "resistivity_times_mean_free_path_along_worst_axis_1e-16_ohm_m2": 27.7, "spin_polarisation_of_current_percent": -11}, "ground_state": {"method": "r²SCAN", "program": "dft", "energy_above_hull_meV_per_atom": 62, "magnetic_order": "ferromagnetic", "kind_of_order_is_decided_in_this_method": false}, "notes_on_the_results": {"notes": ["The plasma frequency is 3.43 eV along b, 3.05 along a and 2.62 along c, with a root mean square of 3.05.", "The resistivity times λ is 18.9 × 10⁻¹⁶ Ω m² along b, 19.7 along a and 27.7 along c, with a harmonic mean of 21.4.", "The mean plasma frequency is 2.04 eV for the majority spin and 2.27 eV for the minority spin, which add in squares. In these sums the two spins have 0.50 and 0.14 states per eV and atom, with root-mean-square velocities of 2.66 and 5.58 × 10⁵ m/s. With one relaxation time, the current's spin polarisation is 11%, in favour of the minority spin.", "The remaining notes are on the crystal's structure and ground state.", "The magnetic order is undecided, since the lowest states are too close to rank with confidence."]}, "run_times": {"this_property": ["r²SCAN single point with band energies, 11 runs (16 atoms, 256 k-points, spin-polarised): from 56 s (bands at 52 k-points) to 3.2 min (bands at 675 k-points) on 16 vCPUs (Intel Xeon), summing to 23 min.", "BoltzTraP2, band interpolation and Boltzmann transport, 5 runs (16 atoms): from 3 s (17 bands, 52 irreducible k-points) to 19 s (22 bands, 1,820 irreducible k-points) on 4 vCPUs (AMD EPYC), summing to 38 s.", "Together these used 6.2 vCPU-hours."]}}